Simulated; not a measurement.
{"material": "amorphous Al₀.₈Sm₀.₂O₁.₅ on 4H-SiC", "family": "amorphous insulators on GaN and silicon carbide", "design": {"channel": "4H-SiC", "host": "Al", "guest": "Sm", "share": 0.2, "nitrogen": 0}, "what": "one periodic stack of amorphous Al₀.₈Sm₀.₂O₁.₅ and 4H-SiC(0001), with two interfaces", "formula": "Al35Sm9C120H24O78Si120", "method": "Quenched from the melt with the learned potential PET-MAD, and partly relaxed in r²SCAN (our DFT code) with the channel's inner planes held. The barriers use this stack's line-up, HSE06 edges for the channel, and dielectric-dependent PBE0 edges for the vibrating glass. The channel is two mirrored halves, whose backs are capped with hydrogen and face each other across a gap.", "check_against_measurements": {"summary": "Barriers for holes were compared with 18 photoemission values from three groups, mostly of simple oxides on GaN. A change of insulator within one group's values was 0.63 eV off, against 1.03 eV for predicting no change, but among the metal oxides alone it was hardly better than predicting no change. Barriers for electrons failed the same check (1.6 eV off, no better than no change), and oxynitrides, the interface's own dipole and the other properties are unchecked.", "properties": {"barrier for holes": {"bar": "missed, with an error in a change of 0.63 eV, where 0.5 was allowed and predicting no change gives 1.03", "least_change_taken_as_resolved": "0.65 eV"}}, "failed": {"barrier for electrons": "an error in a change of 1.63 eV, against a bar of 0.50 and 1.60 for predicting no change"}}, "known_limit": "Against 12 measured cases on GaN and SiC, ten of this method's conduction edges were within about 0.8 eV, as often high as low. MgO's was about 3 eV too low, and that of an oxide of Al and Ti 1.5 eV too high. So a change in the barrier for electrons between insulators was no better than predicting none. Where our DFT code holds a lanthanide's 4f shell in the core, it uses pslibrary's PAW files with an added f projector. That projector was set by agreement with VASP, so a repeat in VASP isn't wholly independent.", "caveats": ["The learned potential treated Sm as Y. DFT has Sm with its 4f shell in the core, so the edges leave out any 4f levels.", "By our own rule, a cell is partly crystallised if its cations' strongest Bragg peak is over half a perfect crystal's. Glassy ones have 0.15 to 0.4 of it, and some lie between.", "The hybrid's gaps of these glasses can miss those of real films by about 2 eV either way. Silica's is 9.9 eV against a measured 8.9 (Afanas'ev and Stesmans, 2000), and MgO's barriers on GaN are 2.3 eV for holes and 0.1 for electrons, against a measured 1.2 and 2.8 (Supardan and colleagues, 2019)."], "against_photoemission": "This very pair wasn't compared. In the check's Al₂O₃ on 4H-SiC, the insulator's conduction edge over the channel's valence edge is 0.82 eV below one group's measured value, and the barrier for holes is 0.71 eV above one group's measured value. This design may miss by another amount.", "quench_ps": 13.8, "partly_crystallised": false, "strongest_bragg_peak_of_the_cations": 0.211, "barriers_ev": {"electrons": 0.979, "holes": 2.653}, "r2scan_gap_at_one_k_point_ev": 2.708, "largest_force_left_ev_angstrom": 0.069, "structure_from_learned_potential": {"lattice_angstrom": [[9.228, 5.328, 0.0], [-9.228, 5.328, 0.0], [0.0, 0.0, 44.716]], "sites_fractional": [["Si", 0.9983, 0.4994, 0.613], ["Si", 0.1635, 0.8315, 0.6136], ["Si", 0.0004, 0.0017, 0.614], ["Si", 0.163, 0.3324, 0.6135], ["Si", 0.3289, 0.6709, 0.6141], ["Si", 0.3326, 0.1687, 0.6133], ["Si", 0.5002, 0.4997, 0.6133], ["Si", 0.6631, 0.8304, 0.6114], ["Si", 0.501, 0.9999, 0.6119], ["Si", 0.663, 0.3315, 0.6134], ["Si", 0.832, 0.6697, 0.6145], ["Si", 0.8304, 0.168, 0.613], ["C", 0.1634, 0.6656, 0.5987], ["C", 0.3319, 0.9998, 0.5998], ["C", 0.1652, 0.1674, 0.5992], ["C", 0.3316, 0.5021, 0.6009], ["C", 0.4965, 0.8318, 0.5981], ["C", 0.4991, 0.3335, 0.5986], ["C", 0.6662, 0.6654, 0.5985], ["C", 0.8326, 0.0006, 0.5997], ["C", 0.6651, 0.1678, 0.5982], ["C", 0.8311, 0.5009, 0.6004], ["C", 0.9981, 0.8345, 0.5995], ["C", 0.9983, 0.3335, 0.5988], ["Si", 0.1663, 0.6664, 0.5566], ["Si", 0.3329, 1.0, 0.557], ["Si", 0.1662, 0.1667, 0.5568], ["Si", 0.333, 0.5006, 0.5574], ["Si", 0.4988, 0.8326, 0.5563], ["Si", 0.5, 0.3333, 0.5566], ["Si", 0.6668, 0.6661, 0.5565], ["Si", 0.8336, 0.0003, 0.5569], ["Si", 0.6663, 0.167, 0.5564], ["Si", 0.8328, 0.5003, 0.5572], ["Si", 0.9994, 0.8335, 0.557], ["Si", 0.9998, 0.3334, 0.5566], ["C", 0.1667, 0.5, 0.5426], ["C", 0.3333, 0.8333, 0.5426], ["C", 0.1667, 1.0, 0.5426], ["C", 0.3333, 0.3333, 0.5426], ["C", 0.5, 0.6667, 0.5426], ["C", 0.5, 0.1667, 0.5426], ["C", 0.6667, 0.5, 0.5426], ["C", 0.8333, 0.8333, 0.5426], ["C", 0.6667, 1.0, 0.5426], ["C", 0.8333, 0.3333, 0.5426], ["C", 0.0, 0.6667, 0.5426], ["C", 0.0, 0.1667, 0.5426], ["Si", 0.1667, 0.5, 0.5002], ["Si", 0.3333, 0.8333, 0.5002], ["Si", 0.1667, 1.0, 0.5002], ["Si", 0.3333, 0.3333, 0.5002], ["Si", 0.5, 0.6667, 0.5002], ["Si", 0.5, 0.1667, 0.5002], ["Si", 0.6667, 0.5, 0.5002], ["Si", 0.8333, 0.8333, 0.5002], ["Si", 0.6667, 1.0, 0.5002], ["Si", 0.8333, 0.3333, 0.5002], ["Si", 0.0, 0.6667, 0.5002], ["Si", 0.0, 0.1667, 0.5002], ["C", 0.1667, 0.6667, 0.4861], ["C", 0.3333, 0.0, 0.4861], ["C", 0.1667, 0.1667, 0.4861], ["C", 0.3333, 0.5, 0.4861], ["C", 0.5, 0.8333, 0.4861], ["C", 0.5, 0.3333, 0.4861], ["C", 0.6667, 0.6667, 0.4861], ["C", 0.8333, 0.0, 0.4861], ["C", 0.6667, 0.1667, 0.4861], ["C", 0.8333, 0.5, 0.4861], ["C", 0.0, 0.8333, 0.4861], ["C", 0.0, 0.3333, 0.4861], ["Si", 0.1667, 0.6667, 0.4439], ["Si", 0.3333, 0.0, 0.4439], ["Si", 0.1667, 0.1667, 0.4439], ["Si", 0.3333, 0.5, 0.4439], ["Si", 0.5, 0.8333, 0.4439], ["Si", 0.5, 0.3333, 0.4439], ["Si", 0.6667, 0.6667, 0.4439], ["Si", 0.8333, 0.0, 0.4439], ["Si", 0.6667, 0.1667, 0.4439], ["Si", 0.8333, 0.5, 0.4439], ["Si", 0.0, 0.8333, 0.4439], ["Si", 0.0, 0.3333, 0.4439], ["C", 1.0, 0.5, 0.43], ["C", 0.1667, 0.8333, 0.43], ["C", 0.0, 0.0, 0.43], ["C", 0.1667, 0.3333, 0.43], ["C", 0.3333, 0.6667, 0.43], ["C", 0.3333, 0.1667, 0.43], ["C", 0.5, 0.5, 0.43], ["C", 0.6667, 0.8333, 0.43], ["C", 0.5, 1.0, 0.43], ["C", 0.6667, 0.3333, 0.43], ["C", 0.8333, 0.6667, 0.43], ["C", 0.8333, 0.1667, 0.43], ["Si", 1.0, 0.5, 0.3876], ["Si", 0.1667, 0.8333, 0.3876], ["Si", 0.0, 0.0, 0.3876], ["Si", 0.1667, 0.3333, 0.3876], ["Si", 0.3333, 0.6667, 0.3876], ["Si", 0.3333, 0.1667, 0.3876], ["Si", 0.5, 0.5, 0.3876], ["Si", 0.6667, 0.8333, 0.3876], ["Si", 0.5, 1.0, 0.3876], ["Si", 0.6667, 0.3333, 0.3876], ["Si", 0.8333, 0.6667, 0.3876], ["Si", 0.8333, 0.1667, 0.3876], ["C", 0.1667, 0.6667, 0.3735], ["C", 0.3333, 0.0, 0.3735], ["C", 0.1667, 0.1667, 0.3735], ["C", 0.3333, 0.5, 0.3735], ["C", 0.5, 0.8333, 0.3735], ["C", 0.5, 0.3333, 0.3735], ["C", 0.6667, 0.6667, 0.3735], ["C", 0.8333, 0.0, 0.3735], ["C", 0.6667, 0.1667, 0.3735], ["C", 0.8333, 0.5, 0.3735], ["C", 0.0, 0.8333, 0.3735], ["C", 0.0, 0.3333, 0.3735], ["H", 0.1667, 0.6667, 0.3496], ["H", 0.3333, 0.0, 0.3496], ["H", 0.1667, 0.1667, 0.3496], ["H", 0.3333, 0.5, 0.3496], ["H", 0.5, 0.8333, 0.3496], ["H", 0.5, 0.3333, 0.3496], ["H", 0.6667, 0.6667, 0.3496], ["H", 0.8333, 0.0, 0.3496], ["H", 0.6667, 0.1667, 0.3496], ["H", 0.8333, 0.5, 0.3496], ["H", 0.0, 0.8333, 0.3496], ["H", 0.0, 0.3333, 0.3496], ["Si", 0.0086, 0.5061, 0.0008], ["Si", 0.174, 0.8367, 0.9989], ["Si", 0.0101, 0.0165, 0.9994], ["Si", 0.1697, 0.3418, 0.0016], ["Si", 0.3402, 0.6718, 0.0022], ["Si", 0.3361, 0.1744, 0.0017], ["Si", 0.5016, 0.502, 0.0007], ["Si", 0.6701, 0.8363, 0.9996], ["Si", 0.5003, 0.0037, 0.9988], ["Si", 0.6665, 0.3403, 0.9991], ["Si", 0.8359, 0.6672, 0.9994], ["Si", 0.8387, 0.1796, 0.9983], ["C", 0.1727, 0.6729, 0.0144], ["C", 0.3339, 0.0037, 0.0137], ["C", 0.1707, 0.1752, 0.0154], ["C", 0.338, 0.5052, 0.0151], ["C", 0.505, 0.8392, 0.0142], ["C", 0.5028, 0.3384, 0.0151], ["C", 0.6706, 0.6687, 0.0138], ["C", 0.8373, 0.0072, 0.0119], ["C", 0.6674, 0.1718, 0.0124], ["C", 0.8382, 0.5031, 0.0133], ["C", 0.0045, 0.8398, 0.0111], ["C", 0.0036, 0.3399, 0.0152], ["Si", 0.1677, 0.6679, 0.0567], ["Si", 0.3332, 0.0002, 0.0561], ["Si", 0.1669, 0.1678, 0.057], ["Si", 0.3342, 0.5007, 0.057], ["Si", 0.5011, 0.8347, 0.0564], ["Si", 0.5006, 0.3342, 0.0568], ["Si", 0.6674, 0.6667, 0.0562], ["Si", 0.834, 0.0015, 0.0554], ["Si", 0.6667, 0.1676, 0.0554], ["Si", 0.8337, 0.4999, 0.0561], ["Si", 0.0009, 0.8347, 0.0555], ["Si", 0.0001, 0.3341, 0.0567], ["C", 0.1667, 0.5, 0.0703], ["C", 0.3333, 0.8333, 0.0703], ["C", 0.1667, 1.0, 0.0703], ["C", 0.3333, 0.3333, 0.0703], ["C", 0.5, 0.6667, 0.0703], ["C", 0.5, 0.1667, 0.0703], ["C", 0.6667, 0.5, 0.0703], ["C", 0.8333, 0.8333, 0.0703], ["C", 0.6667, 1.0, 0.0703], ["C", 0.8333, 0.3333, 0.0703], ["C", 0.0, 0.6667, 0.0703], ["C", 0.0, 0.1667, 0.0703], ["Si", 0.1667, 0.5, 0.1126], ["Si", 0.3333, 0.8333, 0.1126], ["Si", 0.1667, 1.0, 0.1126], ["Si", 0.3333, 0.3333, 0.1126], ["Si", 0.5, 0.6667, 0.1126], ["Si", 0.5, 0.1667, 0.1126], ["Si", 0.6667, 0.5, 0.1126], ["Si", 0.8333, 0.8333, 0.1126], ["Si", 0.6667, 1.0, 0.1126], ["Si", 0.8333, 0.3333, 0.1126], ["Si", 0.0, 0.6667, 0.1126], ["Si", 0.0, 0.1667, 0.1126], ["C", 0.1667, 0.6667, 0.1267], ["C", 0.3333, 0.0, 0.1267], ["C", 0.1667, 0.1667, 0.1267], ["C", 0.3333, 0.5, 0.1267], ["C", 0.5, 0.8333, 0.1267], ["C", 0.5, 0.3333, 0.1267], ["C", 0.6667, 0.6667, 0.1267], ["C", 0.8333, 0.0, 0.1267], ["C", 0.6667, 0.1667, 0.1267], ["C", 0.8333, 0.5, 0.1267], ["C", 0.0, 0.8333, 0.1267], ["C", 0.0, 0.3333, 0.1267], ["Si", 0.1667, 0.6667, 0.1689], ["Si", 0.3333, 0.0, 0.1689], ["Si", 0.1667, 0.1667, 0.1689], ["Si", 0.3333, 0.5, 0.1689], ["Si", 0.5, 0.8333, 0.1689], ["Si", 0.5, 0.3333, 0.1689], ["Si", 0.6667, 0.6667, 0.1689], ["Si", 0.8333, 0.0, 0.1689], ["Si", 0.6667, 0.1667, 0.1689], ["Si", 0.8333, 0.5, 0.1689], ["Si", 0.0, 0.8333, 0.1689], ["Si", 0.0, 0.3333, 0.1689], ["C", 1.0, 0.5, 0.1829], ["C", 0.1667, 0.8333, 0.1829], ["C", 0.0, 0.0, 0.1829], ["C", 0.1667, 0.3333, 0.1829], ["C", 0.3333, 0.6667, 0.1829], ["C", 0.3333, 0.1667, 0.1829], ["C", 0.5, 0.5, 0.1829], ["C", 0.6667, 0.8333, 0.1829], ["C", 0.5, 1.0, 0.1829], ["C", 0.6667, 0.3333, 0.1829], ["C", 0.8333, 0.6667, 0.1829], ["C", 0.8333, 0.1667, 0.1829], ["Si", 1.0, 0.5, 0.2252], ["Si", 0.1667, 0.8333, 0.2252], ["Si", 0.0, 0.0, 0.2252], ["Si", 0.1667, 0.3333, 0.2252], ["Si", 0.3333, 0.6667, 0.2252], ["Si", 0.3333, 0.1667, 0.2252], ["Si", 0.5, 0.5, 0.2252], ["Si", 0.6667, 0.8333, 0.2252], ["Si", 0.5, 1.0, 0.2252], ["Si", 0.6667, 0.3333, 0.2252], ["Si", 0.8333, 0.6667, 0.2252], ["Si", 0.8333, 0.1667, 0.2252], ["C", 0.1667, 0.6667, 0.2393], ["C", 0.3333, 0.0, 0.2393], ["C", 0.1667, 0.1667, 0.2393], ["C", 0.3333, 0.5, 0.2393], ["C", 0.5, 0.8333, 0.2393], ["C", 0.5, 0.3333, 0.2393], ["C", 0.6667, 0.6667, 0.2393], ["C", 0.8333, 0.0, 0.2393], ["C", 0.6667, 0.1667, 0.2393], ["C", 0.8333, 0.5, 0.2393], ["C", 0.0, 0.8333, 0.2393], ["C", 0.0, 0.3333, 0.2393], ["H", 0.1667, 0.6667, 0.2633], ["H", 0.3333, 0.0, 0.2633], ["H", 0.1667, 0.1667, 0.2633], ["H", 0.3333, 0.5, 0.2633], ["H", 0.5, 0.8333, 0.2633], ["H", 0.5, 0.3333, 0.2633], ["H", 0.6667, 0.6667, 0.2633], ["H", 0.8333, 0.0, 0.2633], ["H", 0.6667, 0.1667, 0.2633], ["H", 0.8333, 0.5, 0.2633], ["H", 0.0, 0.8333, 0.2633], ["H", 0.0, 0.3333, 0.2633], ["Al", 0.0193, 0.3609, 0.6744], ["O", 0.2888, 0.8366, 0.7039], ["O", 0.4705, 0.1616, 0.9197], ["O", 0.0337, 0.2298, 0.6983], ["Al", 0.1458, 0.1685, 0.677], ["O", 0.7884, 0.7961, 0.697], ["O", 0.2869, 0.6542, 0.8641], ["O", 0.858, 0.2137, 0.9631], ["O", 0.3303, 0.8099, 0.914], ["O", 0.0168, 0.2195, 0.9165], ["Sm", 0.9848, 0.8589, 0.9343], ["Al", 0.4511, 0.996, 0.7148], ["O", 0.8395, 0.3876, 0.9205], ["O", 0.857, 0.8629, 0.7879], ["Al", 0.1318, 0.4812, 0.8754], ["O", 0.1324, 0.512, 0.9148], ["Al", 0.6751, 0.7337, 0.7821], ["O", 0.1434, 0.3192, 0.6504], ["Al", 0.4827, 0.3143, 0.6755], ["O", 0.4786, 0.9912, 0.9631], ["O", 0.1517, 0.8152, 0.6494], ["O", 0.922, 0.4599, 0.7992], ["O", 0.4537, 0.1485, 0.8643], ["Al", 0.6627, 0.1586, 0.6718], ["O", 0.09, 0.5272, 0.7014], ["Al", 0.7897, 0.5119, 0.9342], ["O", 0.8188, 0.4936, 0.7412], ["O", 0.5857, 0.8825, 0.862], ["O", 0.6581, 0.5541, 0.7866], ["O", 0.338, 0.1925, 0.9656], ["Al", 0.6774, 0.8567, 0.7158], ["O", 0.5214, 0.7076, 0.6946], ["Al", 0.4594, 0.7868, 0.7691], ["O", 0.524, 0.1686, 0.6957], ["Sm", 0.6961, 0.6784, 0.886], ["Al", 0.6499, 0.4221, 0.7586], ["O", 0.5965, 0.9698, 0.6983], ["O", 0.0042, 0.4974, 0.6503], ["O", 0.7612, 0.1422, 0.8815], ["Al", 0.8082, 0.2792, 0.7874], ["O", 0.3458, 0.1064, 0.799], ["O", 0.8138, 0.0218, 0.7346], ["O", 0.9905, 0.5067, 0.8619], ["Al", 0.4815, 0.3264, 0.9401], ["O", 0.7862, 0.1335, 0.8111], ["O", 0.3267, 0.6985, 0.6515], ["Al", 0.8767, 0.0764, 0.8961], ["O", 0.9365, 0.6999, 0.8359], ["O", 0.9166, 0.0631, 0.8567], ["O", 0.6527, 0.3174, 0.6508], ["Al", 0.6287, 0.6402, 0.677], ["O", 0.216, 0.8867, 0.8363], ["Al", 0.1652, 0.6965, 0.6771], ["O", 0.345, 0.6643, 0.9642], ["O", 0.0978, 0.7863, 0.7579], ["Al", 0.4416, 0.776, 0.8864], ["O", 0.842, 0.6586, 0.9622], ["Al", 0.3193, 0.0724, 0.838], ["Sm", 0.6672, 0.2812, 0.8861], ["Al", 0.8835, 0.5158, 0.8328], ["O", 0.5073, 0.6814, 0.9089], ["O", 0.3103, 0.2769, 0.9164], ["O", 0.5236, 0.9964, 0.6485], ["O", 0.5459, 0.7635, 0.8023], ["Al", 0.1582, 0.2199, 0.9405], ["O", 0.3343, 0.1851, 0.6494], ["Al", 0.0998, 0.1828, 0.8465], ["O", 0.9027, 0.6699, 0.9052], ["O", 0.0365, 0.5213, 0.9638], ["O", 0.1734, 0.1928, 0.7569], ["O", 0.1603, 0.3677, 0.8519], ["Al", 0.9732, 0.3547, 0.9373], ["O", 0.4818, 0.9607, 0.757], ["Al", 0.4577, 0.1144, 0.7682], ["O", 0.0126, 0.0059, 0.6514], ["Sm", 0.054, 0.8554, 0.8003], ["O", 0.5961, 0.7626, 0.7499], ["O", 0.283, 0.6391, 0.7775], ["O", 0.4914, 0.5018, 0.963], ["Sm", 0.83, 0.5025, 0.6917], ["O", 0.6437, 0.8111, 0.6474], ["Al", 0.5024, 0.6644, 0.9474], ["O", 0.1058, 0.0007, 0.7023], ["Al", 0.1538, 0.878, 0.7217], ["O", 0.6177, 0.4793, 0.6965], ["Al", 0.202, 0.6593, 0.9416], ["O", 0.625, 0.4611, 0.9128], ["O", 0.6402, 0.2577, 0.7764], ["O", 0.5122, 0.4951, 0.6497], ["Al", 0.3561, 0.9744, 0.9348], ["O", 0.2023, 0.9648, 0.9105], ["Sm", 0.0586, 0.5585, 0.7527], ["O", 0.0415, 0.0491, 0.9626], ["O", 0.4516, 0.3005, 0.7561], ["Al", 0.5058, 0.8261, 0.6683], ["Al", 0.298, 0.2002, 0.7303], ["O", 0.3195, 0.2819, 0.6966], ["O", 0.9249, 0.2849, 0.7575], ["Al", 0.2882, 0.2373, 0.7886], ["Al", 0.3236, 0.1434, 0.8938], ["O", 0.8251, 0.1821, 0.6492], ["O", 0.0162, 0.73, 0.6975], ["O", 0.1153, 0.1295, 0.8099], ["O", 0.5675, 0.5943, 0.8465], ["O", 0.8404, 0.9029, 0.9072], ["Sm", 0.1031, 0.7478, 0.8731], ["O", 0.6524, 0.3685, 0.9632], ["O", 0.1838, 0.8211, 0.9606], ["O", 0.6527, 0.8112, 0.9637], ["O", 0.1667, 0.3496, 0.9652], ["O", 0.2137, 0.1257, 0.8618], ["Al", 0.5809, 0.472, 0.8229], ["Al", 0.8861, 0.1972, 0.7209], ["Sm", 0.9407, 0.0888, 0.7761], ["O", 0.3926, 0.3845, 0.8121], ["O", 0.8301, 0.6803, 0.6517], ["O", 0.3229, 0.0467, 0.7371], ["Al", 0.958, 0.8491, 0.6785], ["Al", 0.7376, 0.0414, 0.8469], ["O", 0.6947, 0.4157, 0.8412], ["Sm", 0.3618, 0.5784, 0.8235], ["O", 0.8209, 0.2835, 0.6968]]}, "structure_after_r2scan": {"lattice_angstrom": [[9.228, 5.328, 0.0], [-9.228, 5.328, 0.0], [0.0, 0.0, 44.716]], "sites_fractional": [["Si", 0.9983, 0.4973, 0.6122], ["Si", 0.1628, 0.8283, 0.6133], ["Si", 0.9997, 0.998, 0.6136], ["Si", 0.1624, 0.3296, 0.6127], ["Si", 0.3284, 0.6676, 0.6131], ["Si", 0.3311, 0.1663, 0.6129], ["Si", 0.4994, 0.4976, 0.6127], ["Si", 0.662, 0.8275, 0.6113], ["Si", 0.5006, 0.9969, 0.6115], ["Si", 0.6613, 0.3279, 0.6131], ["Si", 0.8313, 0.6669, 0.6137], ["Si", 0.8307, 0.1664, 0.6124], ["C", 0.1632, 0.6636, 0.5982], ["C", 0.3316, 0.9979, 0.5999], ["C", 0.164, 0.1644, 0.5988], ["C", 0.3308, 0.4993, 0.6003], ["C", 0.4962, 0.8296, 0.5977], ["C", 0.4981, 0.331, 0.5985], ["C", 0.6656, 0.6635, 0.5981], ["C", 0.8319, 0.9982, 0.5999], ["C", 0.6646, 0.1652, 0.598], ["C", 0.83, 0.4977, 0.6003], ["C", 0.998, 0.8321, 0.5992], ["C", 0.9981, 0.3316, 0.5982], ["Si", 0.1662, 0.6661, 0.5564], ["Si", 0.3329, 0.9996, 0.5571], ["Si", 0.166, 0.166, 0.5567], ["Si", 0.3328, 0.5001, 0.5572], ["Si", 0.4988, 0.8322, 0.5561], ["Si", 0.4999, 0.3328, 0.5566], ["Si", 0.6667, 0.6659, 0.5564], ["Si", 0.8335, 0.9998, 0.557], ["Si", 0.6662, 0.1666, 0.5563], ["Si", 0.8324, 0.4996, 0.5571], ["Si", 0.9994, 0.8331, 0.5569], ["Si", 0.9998, 0.3331, 0.5564], ["C", 0.1667, 0.5, 0.5426], ["C", 0.3333, 0.8333, 0.5426], ["C", 0.1667, 1.0, 0.5426], ["C", 0.3333, 0.3333, 0.5426], ["C", 0.5, 0.6667, 0.5426], ["C", 0.5, 0.1667, 0.5426], ["C", 0.6667, 0.5, 0.5426], ["C", 0.8333, 0.8333, 0.5426], ["C", 0.6667, 1.0, 0.5426], ["C", 0.8333, 0.3333, 0.5426], ["C", 0.0, 0.6667, 0.5426], ["C", 0.0, 0.1667, 0.5426], ["Si", 0.1667, 0.5, 0.5002], ["Si", 0.3333, 0.8333, 0.5002], ["Si", 0.1667, 1.0, 0.5002], ["Si", 0.3333, 0.3333, 0.5002], ["Si", 0.5, 0.6667, 0.5002], ["Si", 0.5, 0.1667, 0.5002], ["Si", 0.6667, 0.5, 0.5002], ["Si", 0.8333, 0.8333, 0.5002], ["Si", 0.6667, 1.0, 0.5002], ["Si", 0.8333, 0.3333, 0.5002], ["Si", 0.0, 0.6667, 0.5002], ["Si", 0.0, 0.1667, 0.5002], ["C", 0.1667, 0.6667, 0.4861], ["C", 0.3333, 0.0, 0.4861], ["C", 0.1667, 0.1667, 0.4861], ["C", 0.3333, 0.5, 0.4861], ["C", 0.5, 0.8333, 0.4861], ["C", 0.5, 0.3333, 0.4861], ["C", 0.6667, 0.6667, 0.4861], ["C", 0.8333, 0.0, 0.4861], ["C", 0.6667, 0.1667, 0.4861], ["C", 0.8333, 0.5, 0.4861], ["C", 0.0, 0.8333, 0.4861], ["C", 0.0, 0.3333, 0.4861], ["Si", 0.1667, 0.6667, 0.4439], ["Si", 0.3333, 0.0, 0.4439], ["Si", 0.1667, 0.1667, 0.4439], ["Si", 0.3333, 0.5, 0.4439], ["Si", 0.5, 0.8333, 0.4439], ["Si", 0.5, 0.3333, 0.4439], ["Si", 0.6667, 0.6667, 0.4439], ["Si", 0.8333, 0.0, 0.4439], ["Si", 0.6667, 0.1667, 0.4439], ["Si", 0.8333, 0.5, 0.4439], ["Si", 0.0, 0.8333, 0.4439], ["Si", 0.0, 0.3333, 0.4439], ["C", 1.0, 0.5, 0.43], ["C", 0.1667, 0.8333, 0.43], ["C", 0.0, 0.0, 0.43], ["C", 0.1667, 0.3333, 0.43], ["C", 0.3333, 0.6667, 0.43], ["C", 0.3333, 0.1667, 0.43], ["C", 0.5, 0.5, 0.43], ["C", 0.6667, 0.8333, 0.43], ["C", 0.5, 1.0, 0.43], ["C", 0.6667, 0.3333, 0.43], ["C", 0.8333, 0.6667, 0.43], ["C", 0.8333, 0.1667, 0.43], ["Si", 1.0, 0.5, 0.3876], ["Si", 0.1667, 0.8333, 0.3876], ["Si", 0.0, 0.0, 0.3876], ["Si", 0.1667, 0.3333, 0.3876], ["Si", 0.3333, 0.6667, 0.3876], ["Si", 0.3333, 0.1667, 0.3876], ["Si", 0.5, 0.5, 0.3876], ["Si", 0.6667, 0.8333, 0.3876], ["Si", 0.5, 1.0, 0.3876], ["Si", 0.6667, 0.3333, 0.3876], ["Si", 0.8333, 0.6667, 0.3876], ["Si", 0.8333, 0.1667, 0.3876], ["C", 0.1667, 0.6667, 0.3735], ["C", 0.3333, 0.0, 0.3735], ["C", 0.1667, 0.1667, 0.3735], ["C", 0.3333, 0.5, 0.3735], ["C", 0.5, 0.8333, 0.3735], ["C", 0.5, 0.3333, 0.3735], ["C", 0.6667, 0.6667, 0.3735], ["C", 0.8333, 0.0, 0.3735], ["C", 0.6667, 0.1667, 0.3735], ["C", 0.8333, 0.5, 0.3735], ["C", 0.0, 0.8333, 0.3735], ["C", 0.0, 0.3333, 0.3735], ["H", 0.1667, 0.6667, 0.3496], ["H", 0.3333, 0.0, 0.3496], ["H", 0.1667, 0.1667, 0.3496], ["H", 0.3333, 0.5, 0.3496], ["H", 0.5, 0.8333, 0.3496], ["H", 0.5, 0.3333, 0.3496], ["H", 0.6667, 0.6667, 0.3496], ["H", 0.8333, 0.0, 0.3496], ["H", 0.6667, 0.1667, 0.3496], ["H", 0.8333, 0.5, 0.3496], ["H", 0.0, 0.8333, 0.3496], ["H", 0.0, 0.3333, 0.3496], ["Si", 0.0065, 0.5025, 0.0012], ["Si", 0.1734, 0.8325, 0.999], ["Si", 0.0084, 0.0143, 0.9995], ["Si", 0.1677, 0.3387, 0.0013], ["Si", 0.339, 0.6683, 0.0023], ["Si", 0.3341, 0.1716, 0.0016], ["Si", 0.5001, 0.4982, 0.0008], ["Si", 0.6684, 0.8327, 0.9996], ["Si", 0.4995, 0.0005, 0.9987], ["Si", 0.6643, 0.3355, 0.9994], ["Si", 0.8326, 0.6617, 0.9996], ["Si", 0.837, 0.1748, 0.9985], ["C", 0.1716, 0.6694, 0.0147], ["C", 0.3331, 0.0015, 0.0136], ["C", 0.1695, 0.1728, 0.0155], ["C", 0.3364, 0.5018, 0.015], ["C", 0.5038, 0.8364, 0.0142], ["C", 0.5012, 0.3349, 0.0152], ["C", 0.669, 0.6657, 0.014], ["C", 0.8354, 0.0034, 0.0122], ["C", 0.6664, 0.1683, 0.0126], ["C", 0.8363, 0.4992, 0.0137], ["C", 0.003, 0.8366, 0.0106], ["C", 0.0021, 0.3365, 0.0153], ["Si", 0.1677, 0.6673, 0.0567], ["Si", 0.3331, 0.9999, 0.056], ["Si", 0.1668, 0.1677, 0.0569], ["Si", 0.3338, 0.4999, 0.0569], ["Si", 0.5009, 0.8342, 0.0563], ["Si", 0.5002, 0.3337, 0.0568], ["Si", 0.6669, 0.6661, 0.0562], ["Si", 0.8335, 0.0007, 0.0554], ["Si", 0.6664, 0.1669, 0.0554], ["Si", 0.8333, 0.499, 0.0561], ["Si", 0.0006, 0.8342, 0.0553], ["Si", 0.9999, 0.3336, 0.0567], ["C", 0.1667, 0.5, 0.0703], ["C", 0.3333, 0.8333, 0.0703], ["C", 0.1667, 1.0, 0.0703], ["C", 0.3333, 0.3333, 0.0703], ["C", 0.5, 0.6667, 0.0703], ["C", 0.5, 0.1667, 0.0703], ["C", 0.6667, 0.5, 0.0703], ["C", 0.8333, 0.8333, 0.0703], ["C", 0.6667, 1.0, 0.0703], ["C", 0.8333, 0.3333, 0.0703], ["C", 0.0, 0.6667, 0.0703], ["C", 0.0, 0.1667, 0.0703], ["Si", 0.1667, 0.5, 0.1126], ["Si", 0.3333, 0.8333, 0.1126], ["Si", 0.1667, 1.0, 0.1126], ["Si", 0.3333, 0.3333, 0.1126], ["Si", 0.5, 0.6667, 0.1126], ["Si", 0.5, 0.1667, 0.1126], ["Si", 0.6667, 0.5, 0.1126], ["Si", 0.8333, 0.8333, 0.1126], ["Si", 0.6667, 1.0, 0.1126], ["Si", 0.8333, 0.3333, 0.1126], ["Si", 0.0, 0.6667, 0.1126], ["Si", 0.0, 0.1667, 0.1126], ["C", 0.1667, 0.6667, 0.1267], ["C", 0.3333, 0.0, 0.1267], ["C", 0.1667, 0.1667, 0.1267], ["C", 0.3333, 0.5, 0.1267], ["C", 0.5, 0.8333, 0.1267], ["C", 0.5, 0.3333, 0.1267], ["C", 0.6667, 0.6667, 0.1267], ["C", 0.8333, 0.0, 0.1267], ["C", 0.6667, 0.1667, 0.1267], ["C", 0.8333, 0.5, 0.1267], ["C", 0.0, 0.8333, 0.1267], ["C", 0.0, 0.3333, 0.1267], ["Si", 0.1667, 0.6667, 0.1689], ["Si", 0.3333, 0.0, 0.1689], ["Si", 0.1667, 0.1667, 0.1689], ["Si", 0.3333, 0.5, 0.1689], ["Si", 0.5, 0.8333, 0.1689], ["Si", 0.5, 0.3333, 0.1689], ["Si", 0.6667, 0.6667, 0.1689], ["Si", 0.8333, 0.0, 0.1689], ["Si", 0.6667, 0.1667, 0.1689], ["Si", 0.8333, 0.5, 0.1689], ["Si", 0.0, 0.8333, 0.1689], ["Si", 0.0, 0.3333, 0.1689], ["C", 1.0, 0.5, 0.1829], ["C", 0.1667, 0.8333, 0.1829], ["C", 0.0, 0.0, 0.1829], ["C", 0.1667, 0.3333, 0.1829], ["C", 0.3333, 0.6667, 0.1829], ["C", 0.3333, 0.1667, 0.1829], ["C", 0.5, 0.5, 0.1829], ["C", 0.6667, 0.8333, 0.1829], ["C", 0.5, 1.0, 0.1829], ["C", 0.6667, 0.3333, 0.1829], ["C", 0.8333, 0.6667, 0.1829], ["C", 0.8333, 0.1667, 0.1829], ["Si", 1.0, 0.5, 0.2252], ["Si", 0.1667, 0.8333, 0.2252], ["Si", 0.0, 0.0, 0.2252], ["Si", 0.1667, 0.3333, 0.2252], ["Si", 0.3333, 0.6667, 0.2252], ["Si", 0.3333, 0.1667, 0.2252], ["Si", 0.5, 0.5, 0.2252], ["Si", 0.6667, 0.8333, 0.2252], ["Si", 0.5, 1.0, 0.2252], ["Si", 0.6667, 0.3333, 0.2252], ["Si", 0.8333, 0.6667, 0.2252], ["Si", 0.8333, 0.1667, 0.2252], ["C", 0.1667, 0.6667, 0.2393], ["C", 0.3333, 0.0, 0.2393], ["C", 0.1667, 0.1667, 0.2393], ["C", 0.3333, 0.5, 0.2393], ["C", 0.5, 0.8333, 0.2393], ["C", 0.5, 0.3333, 0.2393], ["C", 0.6667, 0.6667, 0.2393], ["C", 0.8333, 0.0, 0.2393], ["C", 0.6667, 0.1667, 0.2393], ["C", 0.8333, 0.5, 0.2393], ["C", 0.0, 0.8333, 0.2393], ["C", 0.0, 0.3333, 0.2393], ["H", 0.1667, 0.6667, 0.2633], ["H", 0.3333, 0.0, 0.2633], ["H", 0.1667, 0.1667, 0.2633], ["H", 0.3333, 0.5, 0.2633], ["H", 0.5, 0.8333, 0.2633], ["H", 0.5, 0.3333, 0.2633], ["H", 0.6667, 0.6667, 0.2633], ["H", 0.8333, 0.0, 0.2633], ["H", 0.6667, 0.1667, 0.2633], ["H", 0.8333, 0.5, 0.2633], ["H", 0.0, 0.8333, 0.2633], ["H", 0.0, 0.3333, 0.2633], ["Al", 0.0101, 0.3458, 0.673], ["O", 0.289, 0.821, 0.7021], ["O", 0.4662, 0.1513, 0.9199], ["O", 0.0279, 0.2154, 0.6968], ["Al", 0.1476, 0.167, 0.6746], ["O", 0.7852, 0.782, 0.6962], ["O", 0.2757, 0.6324, 0.8654], ["O", 0.8568, 0.204, 0.9634], ["O", 0.3289, 0.7987, 0.9143], ["O", 0.0161, 0.2137, 0.9158], ["Sm", 0.9823, 0.8503, 0.9357], ["Al", 0.4483, 0.9823, 0.7142], ["O", 0.8388, 0.3779, 0.922], ["O", 0.8481, 0.8347, 0.7877], ["Al", 0.1214, 0.4562, 0.8766], ["O", 0.1286, 0.5038, 0.9153], ["Al", 0.6666, 0.7117, 0.7815], ["O", 0.1412, 0.3128, 0.6495], ["Al", 0.4748, 0.3009, 0.6764], ["O", 0.479, 0.987, 0.9631], ["O", 0.1488, 0.8075, 0.649], ["O", 0.9186, 0.4406, 0.7991], ["O", 0.4473, 0.1423, 0.8639], ["Al", 0.6596, 0.1492, 0.6716], ["O", 0.0884, 0.512, 0.6997], ["Al", 0.7851, 0.5001, 0.9349], ["O", 0.8054, 0.4747, 0.7408], ["O", 0.5741, 0.8594, 0.8615], ["O", 0.6415, 0.5306, 0.785], ["O", 0.3327, 0.1909, 0.9655], ["Al", 0.6743, 0.8423, 0.7152], ["O", 0.5173, 0.6993, 0.694], ["Al", 0.4601, 0.7759, 0.7687], ["O", 0.5182, 0.1568, 0.6953], ["Sm", 0.6935, 0.6672, 0.8847], ["Al", 0.6344, 0.3999, 0.7574], ["O", 0.5962, 0.9623, 0.6975], ["O", 0.0073, 0.4945, 0.6494], ["O", 0.7512, 0.1192, 0.8817], ["Al", 0.798, 0.2623, 0.7872], ["O", 0.3352, 0.0803, 0.7985], ["O", 0.8117, 0.0043, 0.7329], ["O", 0.9754, 0.4745, 0.8626], ["Al", 0.4786, 0.3168, 0.9399], ["O", 0.7708, 0.1159, 0.8117], ["O", 0.3256, 0.6923, 0.6504], ["Al", 0.875, 0.0669, 0.8958], ["O", 0.9357, 0.6795, 0.8365], ["O", 0.908, 0.0455, 0.8559], ["O", 0.6474, 0.3081, 0.6506], ["Al", 0.6219, 0.63, 0.6764], ["O", 0.2198, 0.8707, 0.8375], ["Al", 0.1622, 0.6811, 0.6749], ["O", 0.3442, 0.6589, 0.9645], ["O", 0.0953, 0.7663, 0.7559], ["Al", 0.433, 0.7574, 0.8868], ["O", 0.8341, 0.6452, 0.9628], ["Al", 0.3118, 0.0566, 0.8382], ["Sm", 0.6698, 0.2734, 0.8853], ["Al", 0.8793, 0.4959, 0.8327], ["O", 0.5003, 0.6662, 0.9093], ["O", 0.3079, 0.2689, 0.9157], ["O", 0.5249, 0.9916, 0.6479], ["O", 0.5467, 0.7543, 0.8016], ["Al", 0.1592, 0.2157, 0.9407], ["O", 0.328, 0.1818, 0.6492], ["Al", 0.0932, 0.1622, 0.8465], ["O", 0.8958, 0.6533, 0.906], ["O", 0.0348, 0.5159, 0.9644], ["O", 0.1592, 0.1648, 0.7568], ["O", 0.1512, 0.3455, 0.8525], ["Al", 0.9735, 0.3471, 0.9386], ["O", 0.4819, 0.9481, 0.756], ["Al", 0.4499, 0.0973, 0.7675], ["O", 0.0137, 0.9996, 0.6512], ["Sm", 0.0558, 0.8376, 0.7995], ["O", 0.5926, 0.7472, 0.7491], ["O", 0.2839, 0.6285, 0.7769], ["O", 0.49, 0.4962, 0.9632], ["Sm", 0.8221, 0.4915, 0.6907], ["O", 0.6403, 0.8055, 0.6472], ["Al", 0.5007, 0.6576, 0.9478], ["O", 0.1094, 0.9911, 0.7029], ["Al", 0.1529, 0.8586, 0.7205], ["O", 0.6047, 0.4676, 0.6963], ["Al", 0.1994, 0.6502, 0.9424], ["O", 0.6205, 0.4491, 0.9133], ["O", 0.6307, 0.2411, 0.7761], ["O", 0.5098, 0.4924, 0.6489], ["Al", 0.356, 0.964, 0.9347], ["O", 0.2032, 0.9542, 0.9111], ["Sm", 0.0579, 0.5372, 0.7511], ["O", 0.0385, 0.0496, 0.9629], ["O", 0.4355, 0.2724, 0.7553], ["Al", 0.5021, 0.8186, 0.668], ["Al", 0.2695, 0.1615, 0.7281], ["O", 0.3122, 0.269, 0.6971], ["O", 0.9112, 0.2636, 0.7569], ["Al", 0.2825, 0.2148, 0.7872], ["Al", 0.3198, 0.1324, 0.8938], ["O", 0.8286, 0.1845, 0.6487], ["O", 0.0157, 0.7199, 0.6963], ["O", 0.112, 0.1089, 0.8103], ["O", 0.5628, 0.577, 0.8442], ["O", 0.8388, 0.8949, 0.9069], ["Sm", 0.1033, 0.7281, 0.8748], ["O", 0.6476, 0.3579, 0.9635], ["O", 0.1856, 0.8135, 0.9611], ["O", 0.6511, 0.8056, 0.9636], ["O", 0.1626, 0.3457, 0.9647], ["O", 0.2008, 0.1012, 0.8627], ["Al", 0.5715, 0.4493, 0.8216], ["Al", 0.8818, 0.1797, 0.7201], ["Sm", 0.9258, 0.0651, 0.7776], ["O", 0.383, 0.358, 0.8119], ["O", 0.8299, 0.6766, 0.6508], ["O", 0.3168, 0.0237, 0.7363], ["Al", 0.9574, 0.8401, 0.6778], ["Al", 0.7266, 0.02, 0.8471], ["O", 0.6896, 0.3993, 0.8394], ["Sm", 0.354, 0.5614, 0.823], ["O", 0.8161, 0.2688, 0.6969]]}, "definitions": "The barrier for holes is the channel's valence edge less the insulator's, and that for electrons is the insulator's conduction edge less the channel's. By our own rule, the glass's valence edge passes over one filled level for every 20 anions, which in oxides usually puts it 0.2 to 0.7 eV under the highest, and with nitrogen can put it further. Its conduction edge passes over up to as many empty levels that are spread over fewer than ten atoms.", "run_times": ["r²SCAN and HSE06 on the channel's crystal in our DFT code (8 atoms): 8 s on 16 vCPUs (Intel Xeon).", "melt, quench and vibrations of the glass with PET-MAD, 6 runs (115 atoms): 1,378 to 2,561 s each on 4 vCPUs (AMD EPYC).", "r²SCAN relaxation of the glass in our DFT code, 6 runs (115 atoms): 91 to 213 s each on 16 vCPUs (AMD EPYC, Intel Xeon).", "levels of the glass in our DFT code, once with HSE06 and twice with dielectric-dependent PBE0, 6 runs (115 atoms): 148 to 347 s each on 16 vCPUs (AMD EPYC, Intel Xeon).", "melt and quench of the insulator on the channel with PET-MAD, 10 runs (290 atoms): 529 to 1,495 s each on 16 vCPUs (AMD EPYC, Intel Xeon).", "r²SCAN relaxation of the stack in our DFT code, 10 runs (386 atoms): 174 to 609 s each on 16 vCPUs (Intel Xeon)."]}